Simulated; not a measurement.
{"formula": "Pt2NiIn", "space_group": "P4/mmm", "property": "Bader charges", "method": {"name": "r²SCAN, with Bader's analysis of the density", "program": "our DFT code", "known_error": "In our tests on over 100 crystals, our DFT code's and VASP's mean charges of an element differed by 0.01 e in the median, and by about 0.3 e at most, in perchlorates, where our DFT code's match a calculation with all the electrons."}, "notes": ["A Bader charge is not an oxidation state: in a salt it's usually smaller, and in an alloy it also counts how the atoms share the space.", "Our own script averages the atoms' charges, and gives any maximum of the density on a bond between two like atoms of a non-metal or metalloid to those atoms.", "Electrons between the atoms, as in an electride, count as an atom's unless the density has a maximum there.", "The values leave out spin–orbit coupling.", "The remaining notes are on the crystal's structure and ground state.", "r²SCAN can give a metal moments that are too large, or that the real one lacks, and can choose the wrong order."], "values": {"mean_charges_e": {"Pt": -0.63, "Ni": 0.26, "In": 1.01}, "mean_basin_volumes_Å3": {"Pt": 18.1, "Ni": 11.3, "In": 13.1}}, "structure": {"cell": {"a": 3.974, "c": 3.842}, "sites": [["Pt", "2e", 0, 0.5, 0.5], ["Ni", "1a", 0, 0, 0], ["In", "1c", 0.5, 0.5, 0]], "relaxed_in": "r²SCAN", "starting_structure": "a calculated one from the Open Quantum Materials Database"}, "ground_state": {"method": "r²SCAN", "program": "our DFT code", "energy_above_hull_meV_per_atom": 40, "magnetic_order": "ferromagnetic"}, "run_times": {"this_property": ["Our DFT code, r²SCAN single point with Bader charges (4 atoms, 3,456 k-points, spin-polarised): 70 s on 4 vCPUs (AMD EPYC)."]}}